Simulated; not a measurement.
{"formula": "MgZn3F8", "space_group": "Cm", "property": "Bader charges", "method": {"name": "r²SCAN, with Bader's analysis of the density", "program": "our DFT code", "known_error": "In our tests on over 100 crystals, our DFT code's and VASP's mean charges of an element differed by 0.01 e in the median, and by about 0.3 e at most, in perchlorates, where our DFT code's match a calculation with all the electrons."}, "notes": ["Sites are numbered by element in the order of the structure's list, and are given only where an element's atoms differ by 0.05 e or more.", "A Bader charge is not an oxidation state: in a salt it's usually smaller, and in an alloy it also counts how the atoms share the space.", "Our own script averages the atoms' charges, and gives any maximum of the density on a bond between two like atoms of a non-metal or metalloid to those atoms.", "The remaining notes are on the crystal's structure and ground state.", "The gap of a halide in r²SCAN is typically 25 to 35% too narrow, by our tests."], "values": {"mean_charges_e": {"Mg": 1.8, "Zn": 1.53, "F": -0.8}, "charges_of_unlike_sites_e": {"F1": -0.82, "F2": -0.81, "F3": -0.76, "F4": -0.76, "F5": -0.86, "F6": -0.76, "F7": -0.81, "F8": -0.8}, "mean_basin_volumes_Å3": {"Mg": 4.6, "Zn": 9.1, "F": 14.9}}, "structure": {"cell": {"a": 12.755, "b": 3.901, "c": 6.671, "beta": 106.92}, "sites": [["Mg", "2a", 0, 0, 0], ["Zn", "2a", 0.1008, 0, 0.5893], ["Zn", "2a", 0.2994, 0, 0.0063], ["Zn", "2a", 0.3992, 0, 0.5939], ["F", "2a", 0.0616, 0, 0.2927], ["F", "2a", 0.1359, 0, 0.9172], ["F", "2a", 0.2637, 0, 0.6822], ["F", "2a", 0.3294, 0, 0.3028], ["F", "2a", 0.468, 0, 0.9502], ["F", "2a", 0.5605, 0, 0.5982], ["F", "2a", 0.8415, 0, 0.0003], ["F", "2a", 0.9359, 0, 0.6655]], "relaxed_in": "r²SCAN", "starting_structure": "a calculated one from the Alexandria database"}, "ground_state": {"method": "r²SCAN", "program": "our DFT code", "energy_above_hull_meV_per_atom": 68, "magnetic_order": "none"}, "notes_on_the_results": {"notes": ["The basins leave out 5% of the cell, where the density is under 0.001 electrons per bohr³."]}, "run_times": {"this_property": ["Our DFT code, r²SCAN single point with Bader charges (12 atoms, 240 k-points): 27 s on 4 vCPUs (AMD EPYC)."]}}